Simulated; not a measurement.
{"formula": "CaPd3Sn", "space_group": "Cmcm", "property": "plasma frequency and Fermi velocity", "method": {"name": "r²SCAN", "program": "The DFT code and BoltzTraP2 26.3.1", "known_error": "In our tests on 28 metals, its plasma frequencies missed the measured ones by 13% in the median and were mostly too high, most of all in the magnets Fe and FeSn, at 1.7 and 2.6 times the measured."}, "notes": ["BoltzTraP2 interpolated the bands from 475 irreducible k-points. The sums over the Fermi surface are at 300 K, without spin–orbit coupling. The plasma frequency is Drude's, unscreened. All electrons are taken to have one mean free path λ, which isn't calculated. Correlations that make electrons heavier are left out."], "structure": {"cell": {"a": 5.789, "b": 13.031, "c": 5.162}, "sites": [["Ca", "4c", 0, 0.4129, 0.25], ["Pd", "4a", 0, 0, 0], ["Pd", "8g", 0.238, 0.1572, 0.25], ["Sn", "4c", 0, 0.8174, 0.25]], "relaxed_in": "r²SCAN", "starting_structure": "a calculated one from the Alexandria database"}, "values": {"plasma_frequency_eV": 3.98, "rms_fermi_velocity_1e5_m_per_s": 5.12, "resistivity_times_mean_free_path_1e-16_ohm_m2": 17.1, "lowest_plasma_frequency_eV": 3.36, "highest_plasma_frequency_eV": 4.69, "resistivity_times_mean_free_path_along_best_axis_1e-16_ohm_m2": 12.2, "resistivity_times_mean_free_path_along_worst_axis_1e-16_ohm_m2": 24.3}, "ground_state": {"method": "r²SCAN", "program": "dft", "energy_above_hull_meV_per_atom": 96, "magnetic_order": "none"}, "notes_on_the_results": {"notes": ["The plasma frequency is 4.69 eV along c, 3.76 along b and 3.36 along a, with a root mean square of 3.98. On their own k-mesh, these sums have 0.45 states per eV and atom at the Fermi level.", "The resistivity times λ is 12.2 × 10⁻¹⁶ Ω m² along c, 18.9 along b and 24.3 along a, with a harmonic mean of 17.1."]}, "run_times": {"this_property": ["r²SCAN single point with band energies, 5 runs (10 atoms, 216 k-points): from 12 s (bands at 190 k-points) to 24 s (bands at 320 k-points) on 16 vCPUs, summing to 81 s.", "BoltzTraP2, band interpolation and Boltzmann transport, 3 runs (10 atoms, 4 bands): from 4 s (80 irreducible k-points) to 4 s (475 irreducible k-points) on 4 vCPUs (Intel Xeon), summing to 12 s.", "Together these used 22 vCPU-minutes."]}}